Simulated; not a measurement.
{"material": "amorphous SiO₂/largely crystalline HfO₂ with an oxide layer of 50% La and 50% Sm", "family": "dipole layers between amorphous silica and largely crystalline hafnia", "design": {"dopant": "La", "codopant": "Sm", "share": 50}, "added_cations_1e14_per_cm2": {"La": 3.63, "Sm": 3.63}, "method": "Learned potentials made this structure. NEP89 quenched the two films, and PET-MAD relaxed them, and then, with every mass set to 25 u, melted the middle of the stack at 5000 K, held it at 3200 K for 4.5 ps, cooled it to 1400 K in 9 ps and then to 100 K, and relaxed it. r²SCAN in our DFT code at 500 eV (PAW, Γ point, dipole correction) then relaxed it for up to 12 steps, towards 0.12 eV/Å. Atoms tagged 0 stayed where the potentials put them, and those tagged 2 moved as one body. The undoped stacks' and crystalline oxides' values were calculated beforehand in our DFT code, with the same PAW files. A threshold shift is the vacuum step of a blank, which is the same stack with a layer of HfO₂, less this stack's. The learned potential is poor for open 4f shells, so it melted Y in place of Sm, and only the DFT relaxation tells the two apart. There Sm is trivalent, with its 4f electrons held in the core, so their levels are left out of the gap.", "check_against_measurements": "This method missed its check: for six elements, differences between mean shifts were 0.32 V off, where 0.25 was allowed and predicting no change gives 0.44. That supports a large change's direction, and not its size. The other quantities are unchecked. No measured shift was compared for Sm.", "limits": "There is no silicon channel, gate metal or fixed charge, and the layer was put at the interface by hand. The potentials have no explicit long-range electrostatics. PET-MAD's energies favour large dipoles more than r²SCAN's do, so it probably exaggerates differences between layers. The slab's free faces can set its gap. The melt's height is fixed by an assumed volume for each oxide, which the added thickness mostly repeats.", "note": "This is one small glass. Its step scatters from glass to glass by 0.6 to 1.2 V, depending on the layer, so only the mean of many is a prediction. A state's shares are as our DFT code divides it among the atoms, and another division would give other shares.", "caution": "Some of these results are doubtful; see the notes after them.", "zero_of_the_shifts": "The blank only adds HfO₂ to HfO₂, which should shift nothing, yet its vacuum step lies 0.26 ± 0.05 V from that of the stack with no layer, for an unknown cause. So the zero of these shifts is unsure by about that much, and those from the blank were mostly more negative than the measured ones.", "threshold_shift_of_all_cells_V": {"mean": -0.546, "standard_error": 0.072, "cells": 128, "mean_from_the_stack_with_no_layer": -0.282}, "r2SCAN": {"vacuum_step_hafnia_less_silica_eV": -1.337, "slab_gap_eV": 4.049, "highest_filled_state_shares": {"O": 0.95, "Si": 0.02, "Hf": 0.01, "La": 0.02, "Sm": 0.01}, "lowest_empty_state_shares": {"O": 0.4, "Si": 0.0, "Hf": 0.6, "La": 0.0, "Sm": 0.0}, "threshold_shift_V": -0.488, "largest_force_left_eV_per_angstrom": 0.301, "dopants": {"La": {"effective_coordination_number": 4.91, "oxygen_bond_angstrom": 2.426, "share_of_its_oxygens_on_Si": 0.36, "share_of_its_oxygens_on_Hf": 0.68}, "Sm": {"effective_coordination_number": 4.76, "oxygen_bond_angstrom": 2.259, "share_of_its_oxygens_on_Si": 0.35, "share_of_its_oxygens_on_Hf": 0.53}}, "Si_O_Si_bridges": 42, "oxygens_on_one_Si": 12, "O_O_bonds": 0}, "structure_from_the_learned_potentials": {"cell_angstrom": [10.5, 10.5, 29.0], "elements": "O Si O O O O O O Si Si O O O Si O O O Si O O Si O O O Si Si O Si Si Si Si O O O O O O Si Si O Si O Si O O O O O Si Si O O O Si O O O Si O O Si O Si O O Si Si O O O O O Hf O O O Hf O O O O O O O O O Hf O Hf O O O O O O O Hf O O O O O Hf O Hf O O O Hf O Hf Hf Hf O O O Hf O Hf Hf O O O Hf Hf O Hf O Hf O O Hf O O O Hf O Hf Hf Hf O Hf O O La O Sm Sm O La O Sm O O O O La O O O O Sm O La", "tags": "11000011000111110101000110110001100010001001010111000100100101010110100021211122221122221212212211122111121222221212111121122122212211111212211111111111111111111111", "positions_angstrom": [[0.332, 4.026, 12.032], [0.791, 1.132, 9.148], [7.84, 9.416, 5.545], [8.157, 5.403, 7.334], [1.144, 0.239, 5.792], [3.814, 4.537, 5.532], [6.414, 8.927, 10.343], [6.632, 0.923, 9.655], [5.002, 1.686, 6.067], [2.759, 5.348, 6.495], [5.724, 2.92, 5.321], [4.982, 2.237, 13.766], [4.254, 10.246, 9.57], [3.2, 0.013, 10.807], [8.773, 2.517, 11.628], [6.629, 4.275, 11.683], [7.448, 3.324, 8.843], [0.942, 3.481, 13.456], [1.737, 1.59, 7.914], [9.067, 0.125, 14.658], [8.158, 5.497, 5.707], [0.932, 2.723, 5.594], [3.029, 6.828, 5.913], [9.31, 4.592, 9.897], [9.805, 8.63, 11.72], [9.995, 9.21, 8.597], [10.104, 8.757, 10.126], [9.915, 3.342, 10.866], [6.322, 9.556, 6.111], [4.019, 7.942, 6.529], [8.679, 4.283, 8.385], [5.151, 5.649, 9.939], [9.626, 7.085, 11.927], [1.177, 5.092, 6.394], [6.14, 9.698, 7.729], [0.122, 8.522, 5.549], [3.244, 9.329, 11.878], [4.744, 5.787, 8.391], [5.435, 4.437, 5.776], [9.903, 0.354, 8.647], [5.278, 4.297, 10.881], [5.652, 0.36, 5.451], [0.051, 3.935, 6.172], [4.081, 4.06, 11.972], [9.838, 3.474, 7.566], [5.086, 3.073, 9.841], [8.956, 8.503, 7.585], [1.728, 0.261, 10.152], [10.068, 9.282, 14.514], [6.191, 2.322, 8.956], [4.578, 7.365, 7.966], [5.369, 8.294, 5.697], [9.338, 4.465, 5.218], [6.922, 9.026, 11.895], [8.583, 6.984, 5.307], [2.973, 9.179, 6.438], [0.36, 2.449, 9.948], [1.333, 9.26, 6.395], [5.412, 1.902, 7.612], [3.66, 1.393, 11.579], [9.041, 8.372, 5.963], [6.146, 10.13, 12.816], [1.845, 1.586, 6.294], [8.45, 9.596, 11.907], [5.596, 4.886, 7.338], [3.832, 2.574, 12.645], [5.836, 10.033, 9.292], [3.397, 1.702, 5.884], [1.095, 4.783, 14.406], [3.217, 5.222, 8.078], [0.969, 8.95, 7.952], [6.674, 5.241, 5.077], [6.301, 7.869, 23.496], [8.202, 5.474, 14.283], [10.257, 6.13, 23.87], [0.991, 6.407, 19.562], [10.362, 1.335, 15.888], [9.22, 2.598, 20.134], [2.199, 9.627, 23.917], [5.004, 9.618, 23.866], [2.518, 4.371, 22.093], [10.298, 4.382, 21.907], [0.736, 9.821, 15.546], [9.213, 4.471, 18.219], [2.2, 6.121, 23.911], [7.774, 0.872, 22.106], [6.3, 0.87, 23.493], [7.446, 9.623, 23.923], [0.02, 4.234, 19.72], [10.305, 0.873, 21.91], [4.03, 2.728, 20.044], [10.25, 2.634, 23.861], [2.524, 0.872, 22.102], [9.17, 2.893, 16.216], [5.055, 7.863, 21.908], [7.776, 7.876, 22.112], [4.718, 1.685, 15.797], [9.129, 6.053, 20.317], [1.469, 1.472, 17.09], [5.047, 4.368, 21.9], [2.194, 2.626, 23.912], [6.175, 6.335, 19.707], [7.883, 2.602, 17.773], [9.083, 9.735, 20.273], [2.713, 2.748, 18.162], [10.306, 7.888, 21.917], [3.937, 4.62, 18.135], [7.77, 4.378, 22.1], [3.638, 6.12, 22.383], [7.441, 2.623, 23.912], [8.888, 6.126, 22.396], [1.05, 4.375, 23.49], [2.518, 6.096, 18.327], [5.053, 0.865, 21.905], [0.912, 9.562, 19.144], [5.003, 6.114, 23.862], [4.815, 7.928, 19.795], [9.343, 7.928, 14.979], [10.271, 7.999, 19.821], [7.828, 5.936, 18.679], [4.999, 2.621, 23.859], [4.03, 1.092, 17.79], [9.374, 0.759, 17.823], [1.056, 7.876, 23.5], [1.051, 0.875, 23.495], [1.974, 6.472, 16.463], [3.64, 9.622, 22.389], [7.446, 6.119, 23.921], [8.884, 2.627, 22.387], [8.856, 7.839, 18.404], [10.256, 9.634, 23.881], [3.634, 2.622, 22.382], [3.808, 9.606, 20.308], [1.377, 4.316, 18.151], [7.514, 6.109, 16.776], [7.807, 9.676, 18.113], [7.044, 9.208, 16.44], [6.296, 4.37, 23.488], [10.388, 0.84, 19.694], [8.892, 9.626, 22.401], [2.524, 7.874, 22.105], [5.079, 4.529, 19.779], [1.25, 2.357, 19.688], [3.713, 6.099, 20.271], [3.331, 5.304, 15.07], [7.06, 1.044, 18.734], [8.065, 5.756, 12.237], [5.169, 0.728, 19.676], [3.931, 10.378, 15.311], [9.797, 5.445, 15.821], [3.468, 3.151, 16.152], [7.063, 7.411, 15.137], [0.188, 9.234, 12.973], [6.555, 2.182, 16.302], [2.448, 2.866, 13.418], [4.722, 7.158, 14.684], [2.504, 9.693, 17.15], [3.642, 7.812, 18.174], [6.79, 7.609, 12.665], [0.055, 2.299, 14.088], [6.748, 3.972, 18.822], [4.353, 9.065, 13.656], [6.247, 9.163, 19.253], [7.732, 1.518, 13.267]]}, "structure_after_r2SCAN": {"cell_angstrom": [10.5, 10.5, 29.0], "elements": "O Si O O O O O O Si Si O O O Si O O O Si O O Si O O O Si Si O Si Si Si Si O O O O O O Si Si O Si O Si O O O O O Si Si O O O Si O O O Si O O Si O Si O O Si Si O O O O O Hf O O O Hf O O O O O O O O O Hf O Hf O O O O O O O Hf O O O O O Hf O Hf O O O Hf O Hf Hf Hf O O O Hf O Hf Hf O O O Hf Hf O Hf O Hf O O Hf O O O Hf O Hf Hf Hf O Hf O O La O Sm Sm O La O Sm O O O O La O O O O Sm O La", "tags": "11000011000111110101000110110001100010001001010111000100100101010110100021211122221122221212212211122111121222221212111121122122212211111212211111111111111111111111", "positions_angstrom": [[0.078, 4.239, 12.008], [0.736, 1.197, 9.124], [7.84, 9.416, 5.545], [8.157, 5.403, 7.334], [1.144, 0.239, 5.792], [3.814, 4.537, 5.532], [6.137, 8.877, 10.238], [6.559, 0.922, 9.699], [5.002, 1.686, 6.067], [2.759, 5.348, 6.495], [5.724, 2.92, 5.321], [4.582, 2.319, 13.708], [4.137, 10.381, 9.426], [3.079, 0.003, 10.675], [8.694, 2.546, 11.488], [6.402, 4.068, 11.825], [7.448, 3.324, 8.843], [0.75, 3.822, 13.453], [1.737, 1.59, 7.914], [8.601, 0.594, 14.339], [8.158, 5.497, 5.707], [0.932, 2.723, 5.594], [3.029, 6.828, 5.913], [9.273, 4.659, 9.862], [9.614, 8.742, 11.706], [9.995, 9.21, 8.597], [10.003, 8.76, 10.121], [9.862, 3.394, 10.823], [6.322, 9.556, 6.111], [4.019, 7.942, 6.529], [8.679, 4.283, 8.385], [5.176, 5.606, 9.937], [9.582, 7.215, 12.054], [1.177, 5.092, 6.394], [6.14, 9.698, 7.729], [0.122, 8.522, 5.549], [3.079, 9.242, 11.628], [4.744, 5.787, 8.391], [5.435, 4.437, 5.776], [9.903, 0.354, 8.647], [5.137, 4.25, 10.884], [5.652, 0.36, 5.451], [0.051, 3.935, 6.172], [3.794, 4.052, 11.78], [9.838, 3.474, 7.566], [5.037, 3.046, 9.811], [8.956, 8.503, 7.585], [1.598, 0.284, 10.119], [9.617, 9.744, 14.361], [6.178, 2.331, 8.951], [4.578, 7.365, 7.966], [5.369, 8.294, 5.697], [9.338, 4.465, 5.218], [6.655, 8.898, 11.775], [8.583, 6.984, 5.307], [2.973, 9.179, 6.438], [0.368, 2.539, 9.932], [1.333, 9.26, 6.395], [5.412, 1.902, 7.612], [3.526, 1.321, 11.584], [9.041, 8.372, 5.963], [5.882, 9.974, 12.742], [1.845, 1.586, 6.294], [8.154, 9.55, 11.746], [5.596, 4.886, 7.338], [3.485, 2.631, 12.535], [5.714, 10.066, 9.241], [3.397, 1.702, 5.884], [1.019, 5.208, 14.228], [3.217, 5.222, 8.078], [0.969, 8.95, 7.952], [6.674, 5.241, 5.077], [5.443, 8.434, 23.361], [7.998, 5.701, 14.235], [9.4, 6.695, 23.734], [0.151, 6.896, 19.495], [9.672, 1.769, 15.833], [8.392, 3.123, 19.96], [1.341, 10.191, 23.782], [4.146, 10.183, 23.731], [1.66, 4.936, 21.958], [9.44, 4.947, 21.771], [0.156, 10.326, 15.486], [8.491, 5.029, 18.131], [1.342, 6.686, 23.775], [6.916, 1.437, 21.97], [5.442, 1.434, 23.358], [6.588, 10.188, 23.787], [-0.742, 4.724, 19.625], [9.447, 1.438, 21.774], [3.186, 3.332, 19.898], [9.392, 3.198, 23.725], [1.666, 1.436, 21.966], [8.516, 3.33, 16.235], [4.197, 8.428, 21.772], [6.918, 8.441, 21.976], [4.041, 2.146, 15.765], [8.249, 6.668, 20.204], [0.7, 1.938, 17.143], [4.189, 4.933, 21.765], [1.336, 3.19, 23.776], [5.367, 6.887, 19.505], [7.185, 3.16, 17.74], [8.272, 10.257, 20.148], [1.954, 3.261, 18.05], [9.448, 8.452, 21.782], [3.182, 5.223, 17.949], [6.912, 4.942, 21.964], [2.78, 6.685, 22.248], [6.583, 3.188, 23.776], [8.03, 6.691, 22.26], [0.192, 4.94, 23.354], [1.706, 6.638, 18.291], [4.195, 1.43, 21.77], [0.139, 10.055, 19.105], [4.145, 6.679, 23.726], [4.053, 8.487, 19.655], [8.899, 8.399, 14.829], [9.428, 8.515, 19.705], [7.052, 6.458, 18.505], [4.141, 3.186, 23.723], [3.286, 1.635, 17.714], [8.686, 1.129, 17.686], [0.198, 8.441, 23.364], [0.193, 1.44, 23.359], [1.213, 7.007, 16.41], [2.782, 10.187, 22.253], [6.588, 6.684, 23.785], [8.026, 3.191, 22.251], [8.089, 8.354, 18.216], [9.398, 10.199, 23.745], [2.776, 3.187, 22.246], [3.028, 10.155, 20.159], [0.622, 4.844, 18.024], [6.818, 6.478, 16.596], [7.072, 10.167, 17.881], [6.422, 9.755, 16.151], [5.438, 4.935, 23.353], [9.616, 1.325, 19.547], [8.034, 10.191, 22.265], [1.667, 8.439, 21.969], [4.291, 5.103, 19.634], [0.43, 2.921, 19.612], [2.898, 6.652, 20.145], [2.962, 5.913, 15.301], [6.438, 1.523, 18.601], [8.073, 5.681, 12.127], [4.502, 1.305, 19.56], [3.236, 10.836, 15.358], [9.473, 5.695, 15.79], [2.74, 3.574, 16.028], [6.682, 7.794, 14.876], [-0.115, 9.593, 12.892], [5.762, 2.837, 16.374], [2.041, 2.861, 13.19], [4.287, 7.612, 14.576], [1.817, 10.214, 17.144], [2.905, 8.288, 18.042], [6.625, 7.443, 12.427], [-0.268, 2.93, 14.315], [5.992, 4.501, 18.789], [3.826, 9.537, 13.641], [5.447, 9.675, 18.969], [7.13, 1.625, 12.758]]}, "notes_on_the_results": {"known_limit": "Where our DFT code holds a lanthanide's 4f shell in the core, it uses pslibrary's PAW files with an added f projector. That projector was set by agreement with VASP, so a repeat in VASP isn't wholly independent. "}, "run_times": ["melt and quench of 2 cells with the learned potential PET-MAD, 64 runs (164 atoms): 2,513 to 6,662 s each on 4 vCPUs (AMD EPYC, Intel Xeon).", "r²SCAN relaxation in our DFT code, 128 runs (164 atoms): 166 to 1,082 s each on 16 vCPUs (AMD EPYC, Intel Xeon).", "HSE06 single point in our DFT code, 4 runs (164 atoms): 564 to 1,004 s each on 16 vCPUs (AMD EPYC, Intel Xeon)."]}